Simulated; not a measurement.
{"material": "amorphous SiO₂/largely crystalline HfO₂ with an oxide layer of 75% Pa and 25% Ga", "family": "dipole layers between amorphous silica and largely crystalline hafnia", "design": {"dopant": "Pa", "codopant": "Ga", "share": 25}, "added_cations_1e14_per_cm2": {"Ga": 1.81, "Pa": 5.44}, "method": "Learned potentials made this structure. NEP89 quenched the two films, and PET-MAD relaxed them, and then, with every mass set to 25 u, melted the middle of the stack at 5000 K, held it at 3200 K for 4.5 ps, cooled it to 1400 K in 9 ps and then to 100 K, and relaxed it. r²SCAN at 500 eV (PAW, Γ point, dipole correction) then relaxed it for up to 12 steps, towards 0.12 eV/Å. Atoms tagged 0 stayed where the potentials put them, and those tagged 2 moved as one body. The undoped stacks' and crystalline oxides' values were calculated beforehand in the DFT code, with the same PAW files. A threshold shift is the vacuum step of a blank, which is the same stack with a layer of HfO₂, less this stack's.", "check_against_measurements": "This method missed its check: for six elements, differences between mean shifts were 0.32 V off, where 0.25 was allowed and predicting no change gives 0.44. That supports a large change's direction, and not its size. The other quantities are unchecked. No measured shift was compared for Ga. No measured shift was compared for Pa.", "limits": "There is no silicon channel, gate metal or fixed charge, and the layer was put at the interface by hand. The potentials have no explicit long-range electrostatics. PET-MAD's energies favour large dipoles more than r²SCAN's do, so it probably exaggerates differences between layers. The slab's free faces can set its gap. The melt's height is fixed by an assumed volume for each oxide, which the added thickness mostly repeats.", "note": "This is one small glass. Its step scatters from glass to glass by 0.6 to 1.2 V, depending on the layer, so only the mean of many is a prediction. A state's shares are as the DFT code divides it among the atoms, and another division would give other shares.", "zero_of_the_shifts": "The blank only adds HfO₂ to HfO₂, which should shift nothing, yet its vacuum step lies 0.26 ± 0.05 V from that of the stack with no layer, for an unknown cause. So the zero of these shifts is unsure by about that much, and those from the blank were mostly more negative than the measured ones. This layer's mean shift is negative from the blank and positive from the stack with no layer, so the calculation doesn't show which way it moves a threshold.", "threshold_shift_of_all_cells_V": {"mean": -0.136, "standard_error": 0.065, "cells": 128, "mean_from_the_stack_with_no_layer": 0.129}, "r2SCAN": {"vacuum_step_hafnia_less_silica_eV": -0.232, "slab_gap_eV": 2.949, "highest_filled_state_shares": {"Si": 0.0, "O": 0.95, "Hf": 0.04, "Pa": 0.0, "Ga": 0.0}, "lowest_empty_state_shares": {"Si": 0.0, "O": 0.11, "Hf": 0.01, "Pa": 0.88, "Ga": 0.0}, "threshold_shift_V": -0.165, "largest_force_left_eV_per_angstrom": 0.099, "dopants": {"Ga": {"effective_coordination_number": 3.97, "oxygen_bond_angstrom": 1.87, "share_of_its_oxygens_on_Si": 0.43, "share_of_its_oxygens_on_Hf": 0.29}, "Pa": {"effective_coordination_number": 5.46, "oxygen_bond_angstrom": 2.184, "share_of_its_oxygens_on_Si": 0.37, "share_of_its_oxygens_on_Hf": 0.37}}, "Si_O_Si_bridges": 39, "oxygens_on_one_Si": 18, "O_O_bonds": 0}, "structure_from_the_learned_potentials": {"cell_angstrom": [10.5, 10.5, 31.0], "elements": "Si O O Si Si Si Si O O Si Si O Si O O O O O O Si O O Si O O O O Si O Si O Si O O O O O O Si O O O Si O Si O Si Si O Si O Si Si O O Si O O O O O O O Si O Si O O O O O O O O O O Hf O O O O O O Hf Hf O Hf Hf Hf Hf O Hf O O Hf Hf Hf O O O O O O Hf Hf O O O O O O O Hf O O Hf O O O O O Hf O Hf O O O O O O O Hf O Hf O Hf Hf O O O Hf O Hf Hf O O Pa O Pa O O O O O Pa Ga Pa O O Ga O Pa O O O Pa O O O O", "tags": "11100111110010101000110110011010100010101011100001110010100110110111010111121121121111111211121121112122112111212211122121112212122112112111221111111111111111111111111111", "positions_angstrom": [[9.099, 0.634, 16.325], [3.939, 4.392, 10.96], [9.959, 10.314, 9.925], [3.596, 3.694, 6.847], [5.059, 10.08, 8.666], [6.918, 5.564, 13.043], [0.329, 6.784, 14.989], [0.082, 10.062, 12.676], [3.728, 2.96, 18.648], [0.582, 0.123, 14.145], [6.963, 6.134, 8.434], [6.933, 4.547, 8.724], [7.225, 0.813, 12.974], [4.485, 0.013, 5.456], [3.172, 8.461, 17.315], [4.47, 0.942, 7.97], [8.403, 0.816, 11.803], [0.477, 1.61, 8.113], [4.698, 9.013, 7.519], [1.615, 8.083, 7.305], [0.293, 2.928, 16.109], [10.224, 5.91, 9.553], [4.222, 6.594, 6.799], [0.308, 4.541, 11.621], [8.399, 3.625, 10.806], [10.227, 4.294, 7.456], [6.672, 10.283, 8.833], [4.916, 9.778, 11.731], [0.491, 1.672, 11.24], [5.058, 1.201, 6.453], [5.83, 4.483, 13.53], [3.952, 9.093, 6.055], [7.409, 9.919, 13.793], [4.401, 7.62, 5.519], [2.312, 8.982, 6.096], [0.42, 6.954, 7.233], [9.527, 7.774, 14.862], [8.428, 6.353, 7.731], [4.287, 3.169, 9.914], [5.656, 6.439, 7.542], [8.111, 1.884, 16.582], [4.059, 3.789, 8.394], [9.931, 0.428, 11.427], [3.325, 2.051, 10.565], [7.295, 3.277, 9.66], [4.502, 2.638, 6.002], [7.608, 0.792, 7.934], [0.862, 3.185, 7.931], [8.03, 2.126, 8.805], [6.028, 7.257, 10.804], [10.2, 5.276, 15.04], [0.922, 5.105, 10.229], [9.959, 5.845, 7.972], [2.048, 3.235, 6.83], [6.024, 8.557, 11.721], [10.395, 0.1, 8.367], [6.993, 7.319, 9.53], [1.39, 3.783, 9.357], [3.802, 5.15, 6.198], [4.463, 9.868, 10.142], [5.734, 0.592, 12.248], [8.996, 0.065, 7.505], [9.823, 8.981, 18.338], [3.598, 5.955, 11.15], [0.916, 9.347, 8.106], [9.329, 3.956, 12.074], [5.849, 2.761, 10.151], [9.72, 0.747, 14.828], [6.688, 1.162, 6.618], [2.089, 6.126, 10.59], [2.917, 7.122, 7.714], [8.436, 4.959, 13.006], [1.766, 10.081, 19.094], [1.272, 3.713, 21.044], [9.917, 2.95, 13.187], [6.721, 0.242, 25.544], [7.608, 8.853, 18.212], [1.023, 7.165, 16.456], [8.651, 6.018, 23.904], [10.168, 5.637, 20.475], [3.645, 10.239, 21.246], [9.915, 3.978, 23.162], [1.199, 2.177, 18.829], [10.306, 0.563, 19.439], [10.027, 7.638, 19.885], [3.761, 6.353, 12.692], [2.918, 1.278, 19.733], [5.178, 3.597, 19.889], [0.179, 2.358, 22.18], [5.248, 5.818, 24.413], [9.08, 7.483, 21.789], [5.554, 2.363, 22.733], [5.888, 8.606, 19.334], [3.561, 9.41, 24.372], [6.116, 10.297, 20.577], [10.324, 5.906, 22.567], [7.587, 7.596, 23.198], [3.829, 2.411, 21.301], [6.839, 6.845, 13.98], [3.668, 7.652, 22.012], [6.633, 4.82, 25.387], [1.4, 7.113, 13.821], [0.353, 7.519, 23.668], [5.481, 9.861, 24.353], [5.3, 6.896, 20.862], [6.438, 8.478, 21.687], [7.395, 2.685, 23.454], [6.151, 6.109, 22.617], [7.649, 0.073, 19.305], [8.265, 7.085, 18.863], [1.973, 2.481, 23.288], [1.078, 8.009, 21.339], [2.725, 0.553, 23.116], [6.046, 7.889, 24.524], [6.285, 2.222, 20.868], [7.709, 8.384, 14.895], [5.384, 10.203, 16.288], [6.366, 0.274, 22.736], [4.607, 4.105, 23.39], [3.747, 7.022, 19.462], [3.494, 6.55, 24.916], [2.862, 4.117, 22.233], [1.343, 7.535, 18.876], [2.664, 8.487, 20.302], [8.529, 9.276, 23.815], [9.873, 0.81, 23.259], [4.163, 7.487, 14.971], [8.885, 2.405, 25.493], [8.199, 9.784, 16.444], [1.821, 5.644, 22.881], [4.441, 1.296, 23.94], [0.053, 3.984, 19.345], [1.584, 4.765, 18.291], [8.163, 0.934, 24.374], [6.597, 7.815, 16.646], [10.179, 9.248, 22.647], [8.287, 4.061, 24.589], [10.372, 0.547, 17.33], [1.341, 0.908, 21.226], [4.15, 4.994, 20.946], [2.444, 7.677, 23.671], [1.439, 9.608, 23.42], [2.706, 6.369, 17.708], [1.181, 9.111, 17.209], [1.207, 9.628, 15.25], [7.284, 4.736, 15.797], [7.103, 5.376, 17.777], [4.788, 5.79, 17.134], [2.013, 2.653, 12.273], [3.054, 1.074, 17.085], [2.608, 5.08, 15.991], [4.853, 0.664, 19.125], [2.938, 3.767, 13.619], [4.451, 3.044, 15.872], [2.197, 2.936, 16.787], [4.77, 8.454, 16.424], [4.414, 5.118, 14.929], [1.677, 1.299, 13.897], [8.962, 4.433, 18.111], [3.025, 7.886, 13.535], [7.361, 2.129, 13.9], [5.375, 1.548, 17.125], [6.316, 5.388, 19.781], [9.705, 9.666, 20.737], [6.246, 3.3, 18.131], [8.933, 3.477, 15.105], [4.537, 6.91, 10.254], [9.636, 2.283, 20.359], [3.626, 9.371, 12.627], [6.568, 5.927, 11.529]]}, "structure_after_r2SCAN": {"cell_angstrom": [10.5, 10.5, 31.0], "elements": "Si O O Si Si Si Si O O Si Si O Si O O O O O O Si O O Si O O O O Si O Si O Si O O O O O O Si O O O Si O Si O Si Si O Si O Si Si O O Si O O O O O O O Si O Si O O O O O O O O O O Hf O O O O O O Hf Hf O Hf Hf Hf Hf O Hf O O Hf Hf Hf O O O O O O Hf Hf O O O O O O O Hf O O Hf O O O O O Hf O Hf O O O O O O O Hf O Hf O Hf Hf O O O Hf O Hf Hf O O Pa O Pa O O O O O Pa Ga Pa O O Ga O Pa O O O Pa O O O O", "tags": "11100111110010101000110110011010100010101011100001110010100110110111010111121121121111111211121121112122112111212211122121112212122112112111221111111111111111111111111111", "positions_angstrom": [[9.124, 0.443, 16.339], [3.889, 4.34, 10.958], [9.948, 10.262, 9.911], [3.596, 3.694, 6.847], [5.059, 10.08, 8.666], [6.875, 5.452, 13.089], [0.291, 6.627, 15.006], [0.065, 9.896, 12.66], [3.634, 2.732, 18.725], [0.596, -0.056, 14.131], [6.963, 6.134, 8.434], [6.933, 4.547, 8.724], [7.234, 0.677, 12.99], [4.485, 0.013, 5.456], [3.115, 8.219, 17.356], [4.47, 0.942, 7.97], [8.396, 0.678, 11.811], [0.477, 1.61, 8.113], [4.698, 9.013, 7.519], [1.615, 8.083, 7.305], [0.259, 2.729, 16.129], [10.212, 5.897, 9.558], [4.222, 6.594, 6.799], [0.28, 4.473, 11.614], [8.386, 3.574, 10.818], [10.227, 4.294, 7.456], [6.672, 10.283, 8.833], [4.913, 9.68, 11.745], [0.477, 1.56, 11.262], [5.058, 1.201, 6.453], [5.785, 4.381, 13.606], [3.952, 9.093, 6.055], [7.4, 9.806, 13.841], [4.401, 7.62, 5.519], [2.312, 8.982, 6.096], [0.42, 6.954, 7.233], [9.502, 7.639, 14.857], [8.428, 6.353, 7.731], [4.268, 3.141, 9.905], [5.656, 6.439, 7.542], [8.164, 1.713, 16.576], [4.059, 3.789, 8.394], [9.926, 0.302, 11.435], [3.305, 2.013, 10.556], [7.28, 3.27, 9.656], [4.502, 2.638, 6.002], [7.608, 0.792, 7.934], [0.862, 3.185, 7.931], [8.03, 2.126, 8.805], [6.025, 7.166, 10.841], [10.157, 5.124, 15.049], [0.899, 5.088, 10.243], [9.959, 5.845, 7.972], [2.048, 3.235, 6.83], [6.031, 8.475, 11.742], [10.395, 0.1, 8.367], [6.995, 7.268, 9.575], [1.39, 3.783, 9.357], [3.802, 5.15, 6.198], [4.479, 9.831, 10.152], [5.73, 0.492, 12.294], [8.996, 0.065, 7.505], [9.772, 8.776, 18.413], [3.567, 5.899, 11.178], [0.916, 9.347, 8.106], [9.311, 3.876, 12.092], [5.834, 2.75, 10.151], [9.743, 0.576, 14.837], [6.688, 1.162, 6.618], [2.059, 6.108, 10.624], [2.917, 7.122, 7.714], [8.382, 4.81, 13.06], [1.722, 9.825, 19.148], [1.198, 3.439, 21.119], [9.92, 2.855, 13.179], [6.652, -0.053, 25.616], [7.576, 8.658, 18.256], [0.938, 6.991, 16.496], [8.582, 5.723, 23.976], [10.086, 5.375, 20.541], [3.594, 9.945, 21.264], [9.846, 3.683, 23.234], [1.133, 1.93, 18.872], [10.239, 0.277, 19.5], [9.964, 7.382, 19.948], [3.735, 6.23, 12.735], [2.861, 1.008, 19.823], [5.143, 3.327, 19.951], [0.107, 2.069, 22.27], [5.18, 5.524, 24.485], [9.017, 7.208, 21.864], [5.485, 2.09, 22.822], [5.832, 8.402, 19.36], [3.493, 9.115, 24.444], [6.065, 10.017, 20.642], [10.254, 5.62, 22.646], [7.519, 7.302, 23.269], [3.771, 2.116, 21.376], [6.822, 6.747, 14.0], [3.595, 7.366, 22.074], [6.565, 4.525, 25.459], [1.397, 6.953, 13.871], [0.285, 7.224, 23.74], [5.412, 9.566, 24.425], [5.221, 6.603, 20.944], [6.372, 8.186, 21.738], [7.326, 2.39, 23.526], [6.074, 5.816, 22.676], [7.641, -0.176, 19.427], [8.198, 6.868, 18.914], [1.904, 2.186, 23.36], [1.011, 7.699, 21.408], [2.657, 0.258, 23.188], [5.978, 7.594, 24.596], [6.253, 2.014, 20.969], [7.686, 8.251, 14.936], [5.396, 9.9, 16.482], [6.298, -0.021, 22.808], [4.538, 3.81, 23.462], [3.674, 6.758, 19.518], [3.426, 6.255, 24.987], [2.795, 3.827, 22.31], [1.272, 7.299, 18.924], [2.586, 8.21, 20.377], [8.461, 8.981, 23.887], [9.805, 0.515, 23.331], [4.141, 7.293, 15.011], [8.817, 2.11, 25.565], [8.207, 9.609, 16.493], [1.753, 5.349, 22.953], [4.373, 1.001, 24.012], [-0.047, 3.723, 19.454], [1.494, 4.508, 18.351], [8.095, 0.639, 24.446], [6.636, 7.559, 16.696], [10.111, 8.948, 22.736], [8.219, 3.766, 24.66], [10.394, 0.3, 17.348], [1.296, 0.648, 21.284], [4.085, 4.7, 21.016], [2.376, 7.382, 23.743], [1.371, 9.313, 23.492], [2.628, 6.158, 17.771], [1.156, 8.919, 17.231], [1.24, 9.46, 15.245], [7.33, 4.564, 15.859], [7.056, 5.159, 17.829], [4.714, 5.671, 17.122], [1.982, 2.537, 12.25], [3.062, 0.86, 17.15], [2.526, 4.875, 16.048], [4.841, 0.515, 19.196], [2.92, 3.644, 13.597], [4.298, 2.869, 15.966], [2.094, 2.757, 16.976], [4.77, 8.129, 16.539], [4.269, 4.915, 14.931], [1.672, 1.123, 13.8], [8.894, 4.199, 18.191], [3.023, 7.766, 13.591], [7.418, 2.012, 13.888], [5.227, 1.321, 17.17], [6.222, 5.144, 19.797], [9.699, 9.386, 20.812], [6.152, 3.091, 18.157], [8.924, 3.294, 15.112], [4.528, 6.844, 10.297], [9.578, 2.009, 20.425], [3.632, 9.23, 12.639], [6.551, 5.825, 11.566]]}, "run_times": ["melt and quench of 2 cells with the learned potential PET-MAD, 64 runs (170 atoms): 2,707 to 6,638 s each on 4 vCPUs (AMD EPYC, Intel Xeon).", "r²SCAN relaxation, 128 runs (170 atoms): 291 to 1,567 s each on 16 vCPUs (AMD EPYC, Intel Xeon).", "HSE06 single point, 4 runs (170 atoms): 476 to 1,054 s each on 16 vCPUs (AMD EPYC, Intel Xeon)."]}